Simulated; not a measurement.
{"formula": "La3Au4In2", "space_group": "C2/m", "property": "orbital make-up of the electronic states", "method": {"name": "r²SCAN, with Löwdin's projections of the states", "program": "our DFT code", "known_error": "In our tests on 61 crystals, our DFT code and VASP agreed within 0.05 eV on a centre and 1 point on a share nine times in ten, but another choice of orbitals often changes a share by 10 to 60% of itself, and typically moves a centre by 0.1 eV, or by 0.3 for an early metal's d and 0.7 for a metal's p."}, "notes": ["Our DFT code projects the states on free atoms' orbitals, made orthogonal by Löwdin's method, and our own script averages over energy, so counts and shares are approximate.", "A shell's centre is the mean energy of the middle 80% of its filled states, over all its element's atoms, and its marks are the means around their 10% and 90% points. Its count includes its share of the bonds, so a formally empty shell has one too.", "Energies are from the Fermi level, and states are counted down to −12 eV, or −17 for La 5d, In 5s and In 5p. A shell may have gaps between its marks, so its centre is a mean and needn't be a level. Weight in a distant band can pull a mark far out, and the centre too.", "Densities of states are of both spins, and are converged to about 5%, except beside narrow peaks and in dips. Those at the Fermi level are averaged over about 0.1 eV, so beside a steep edge they take in its tail.", "The rest of the states lies in shells that aren't named, such as most elements' outer s, or in no orbital, as between the atoms. Most metals' empty p shells aren't projected on, so their neighbours' counts and shares take in part of that weight.", "The d shell of La is wide enough to take in part of the neighbours' states, so its weight in the filled states and at the Fermi level can be too high.", "The f shell of La is empty in the free atom, so its count is mixed in from other states, and its weight in the filled states and at the Fermi level depends much on the projection.", "These states are calculated without spin–orbit coupling, which would split Au 5d and In 5p."], "values": {"filled_shells": {"La 5d": {"electrons_per_atom": 2.1, "centre_eV": -2.49, "lower_mark_eV": -6.0, "upper_mark_eV": -0.3}, "La 4f": {"electrons_per_atom": 0.2, "centre_eV": -1.85, "lower_mark_eV": -5.2, "upper_mark_eV": -0.1}, "Au 5d": {"electrons_per_atom": 9.6, "centre_eV": -4.81, "lower_mark_eV": -5.8, "upper_mark_eV": -3.8}, "In 5s": {"electrons_per_atom": 1.3, "centre_eV": -5.73, "lower_mark_eV": -7.6, "upper_mark_eV": -1.9}, "In 5p": {"electrons_per_atom": 2.3, "centre_eV": -2.33, "lower_mark_eV": -5.5, "upper_mark_eV": -0.3}}, "states_at_the_fermi_level_per_eV_per_atom": 0.65, "mean_states_per_eV_per_atom_in_ranges_from_the_fermi_level": {"−1.5 to 0 eV": 0.55, "−0.3 to 0 eV": 0.56, "0 to 0.3 eV": 0.65, "0 to 1.5 eV": 0.76}, "shares_at_the_fermi_level_percent": {"La 5d": 40, "In 5p": 30, "La 4f": 7, "Au 5d": 5, "In 5s": 2, "the rest": 16}, "states_at_the_fermi_level_per_eV_per_atom_of_its_element": {"La 5d": 0.78, "La 4f": 0.14, "Au 5d": 0.073, "In 5s": 0.051, "In 5p": 0.89}}, "structure": {"cell": {"a": 11.553, "b": 4.753, "c": 9.146, "beta": 115.5}, "sites": [["La", "2a", 0, 0, 0], ["La", "4i", 0.3572, 0, 0.3113], ["Au", "4i", 0.0782, 0, 0.4102], ["Au", "4i", 0.2806, 0, 0.9386], ["In", "4i", 0.3477, 0, 0.6794]], "relaxed_in": "r²SCAN", "starting_structure": "a calculated one from the Alexandria database"}, "ground_state": {"method": "r²SCAN", "program": "our DFT code", "energy_above_hull_meV_per_atom": 22, "magnetic_order": "none"}, "notes_on_the_results": {"notes": ["Within 1.5 eV of the Fermi level the density of states, per eV and atom and averaged over about 0.1 eV, is highest (2.03) at the upper end of that range. Within 1.5 eV of the Fermi level it is lowest (0.24) at the lower end of that range."]}, "run_times": {"this_property": ["Our DFT code, r²SCAN single point with density of states (9 atoms, 9×9×9 k-mesh, 16×16×16 k-mesh for the density of states): 79 s on 16 vCPUs (AMD EPYC)."]}}